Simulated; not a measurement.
{"material": "amorphous La₄₆Hf₃₇Zr₁₇ oxide", "nominal_atomic_percent": {"Hf": 13.36, "La": 16.61, "O": 63.9, "Zr": 6.14}, "how_its_cells_were_made": "The learned potential PET-MAD-S 1.6 cooled 6 melts of about 97 atoms (starting temperature 3900 to 4500 K) at 86 to 99 K/ps, with its pressure corrected to DFT's, to 45% of their starting temperature, and then to 300 K in a few ps. VASP, in r²SCAN+rVV10 without spin, then relaxed each glass's atoms and volume at 0 K. Springs kept the hot anions from pairing. So fast a quench leaves more disorder than a real glass has, and the composition may really crystallise or unmix.", "cell": "Number 3 of 6. One cell's values scatter about the glass's.", "atoms_in_the_cell": {"Hf": 13, "La": 16, "O": 62, "Zr": 6}, "structure": {"method": "A learned potential's quench, last relaxed in r²SCAN+rVV10 by our DFT code.", "cubic_cell_side_angstrom": 11.184, "positions_angstrom": {"Hf": [[4.02, 7.78, 7.16], [5.91, 2.38, 8.5], [8.63, 8.56, 5.28], [5.34, 5.37, 1.65], [2.26, 4.45, 1.38], [8.9, 2.36, 9.19], [2.74, 5.7, 4.73], [0.47, 3.15, 7.34], [5.32, 8.65, 10.17], [7.46, 0.45, 0.46], [3.04, 7.41, 0.76], [8.56, 8.15, 8.52], [6.23, 5.49, 9.44]], "La": [[6.22, 5.57, 4.88], [2.86, 10.68, 8.83], [0.57, 1.74, 10.88], [6.27, 10.69, 6.41], [4.87, 8.61, 3.43], [10.63, 10.89, 7.24], [0.8, 2.64, 3.9], [3.03, 4.82, 9.13], [8.58, 2.14, 5.3], [9.84, 10.65, 2.94], [8.5, 3.62, 1.63], [7.92, 7.65, 1.17], [5.17, 2.01, 3.4], [10.54, 5.71, 10.48], [0.64, 6.99, 7.18], [10.5, 6.07, 3.57]], "O": [[7.52, 4.03, 8.81], [3.26, 8.91, 10.63], [5.15, 3.71, 10.09], [9.04, 10.03, 8.93], [7.06, 7.52, 9.88], [2.42, 3.28, 10.82], [4.62, 1.15, 9.5], [9.57, 6.37, 8.36], [0.25, 10.72, 1.07], [2.9, 6.02, 6.9], [1.15, 11.11, 3.6], [3.6, 6.19, 2.66], [7.37, 3.93, 5.85], [9.46, 5.85, 1.47], [0.74, 3.05, 1.59], [3.8, 10.86, 3.11], [9.39, 0.8, 10.66], [9.77, 8.0, 10.5], [0.71, 4.87, 8.53], [4.9, 9.38, 8.31], [4.21, 4.21, 4.83], [8.82, 6.41, 5.43], [4.09, 9.63, 5.67], [9.77, 3.71, 3.7], [6.84, 9.04, 4.47], [2.76, 0.67, 0.37], [5.7, 1.32, 1.21], [6.8, 6.19, 7.56], [2.32, 2.61, 7.98], [7.44, 8.74, 7.0], [1.61, 3.98, 5.78], [3.06, 1.71, 4.81], [6.44, 4.04, 2.82], [9.49, 8.32, 3.4], [9.63, 3.56, 7.4], [3.8, 5.55, 0.19], [4.88, 3.99, 7.65], [6.67, 1.0, 4.7], [0.6, 10.5, 9.5], [7.18, 1.89, 10.23], [10.85, 1.76, 8.65], [5.11, 7.67, 0.86], [2.32, 8.47, 7.76], [6.32, 10.08, 11.01], [6.43, 6.7, 2.82], [9.73, 3.53, 10.65], [1.08, 6.88, 4.95], [1.39, 6.16, 0.47], [1.73, 10.99, 6.73], [7.66, 1.46, 7.65], [6.84, 5.39, 0.26], [4.0, 3.49, 1.78], [9.17, 10.57, 5.26], [10.06, 8.55, 6.9], [4.6, 6.78, 9.0], [2.46, 8.65, 2.2], [4.35, 7.07, 5.18], [1.5, 4.83, 3.27], [10.96, 1.82, 5.86], [8.41, 1.26, 2.14], [4.85, 1.46, 6.92], [8.69, 9.93, 1.04]], "Zr": [[10.18, 10.0, 10.64], [3.6, 2.98, 6.41], [4.25, 2.14, 0.01], [2.19, 10.58, 1.84], [8.43, 5.14, 7.11], [2.68, 10.96, 5.02]]}}, "density": {"method": "The volume that VASP's r²SCAN+rVV10 gave after the learned potential's quench.", "known_error": "It was 4% from the measured density (root mean square) in 45 oxide glasses and dense films.", "g_per_cm3": 7.22}, "thermal_conductivity": {"method": "Calculated by the harmonic theory of Allen and Feldman, in r²SCAN+rVV10 without spin, by our plane-wave PAW DFT code. That relaxed the cell's atoms again at its volume, to 0.003 eV/Å, and found its force constants by perturbation theory, at 500 eV and Γ. They were interpolated to 4×4×4 wavevectors, with the long-ranged forces of the Born charges. A mode's diffusivity sums its couplings to the others by the heat flux, and we gave that sum's delta function a Gaussian's standard deviation of 1 meV, which is four spacings of the lower half of the modes. The modes have Bose–Einstein statistics, and the structure is frozen at every temperature. Anharmonicity, the long free paths of sound waves, any electrons' heat and a film's interfaces are left out.", "known_error": "It usually reads low, and it failed its check on films. For about 55 bulk oxide glasses at room temperature, it gave a median 0.8 of the measured value, and 0.65 to 1.1 for eight in ten. About a quarter of those were measured as diffusivities, which we multiplied by our own heat capacities. For 19 oxide and nitride films the median was 0.8 too, but that range was 0.5 to 1.6, and it predicted the changes between one laboratory's films no better than assuming none. In–Zn and In–Ga–Zn oxides read 0.45 to 0.75, and no oxide of Hf or Zr could be checked. Other temperatures are nearly unchecked, and the cold values can be much lower still, as Si₃N₄'s was at 100 K.", "at_300_k_w_per_m_k": 0.759, "along_x_y_and_z_at_300_k_w_per_m_k": [0.754, 0.777, 0.747], "by_temperature_w_per_m_k": {"100 K": 0.403, "150 K": 0.545, "200 K": 0.645, "250 K": 0.713, "300 K": 0.759, "400 K": 0.815, "500 K": 0.844, "600 K": 0.861}}, "dielectric_response": {"method": "Perturbation theory in r²SCAN+rVV10 by our DFT code, on a shifted 2×2×2 mesh, with the ions' part from the harmonic modes at Γ. One soft mode can dominate that part in a cell.", "known_error": "These weren't themselves checked against measurements. In 356 oxide cells both constants were a median 2% above those of a method in VASP, whose static constant erred by about 25% against measured oxides. That one was 1.6 to 1.8 times too high for five of nine films with much La or Zr, and only 0.4 to 0.6 of the four highest measured constants, those of Nb₂O₅, SrTa₂O₆, LaLuO₃ and a bismuth borate.", "electronic_dielectric_constant": 4.3, "static_dielectric_constant": 19.9, "mean_born_charges_e": {"Hf": 4.8, "La": 4.2, "O": -2.56, "Zr": 4.87}}, "run_times": ["r²SCAN+rVV10 relaxation, perturbation theory with a field and Allen–Feldman sums in our DFT code (97 atoms): 791 s on 16 vCPUs (AMD EPYC)."]}